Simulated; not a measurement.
{"formula": "Hf2CoSn2", "space_group": "C2/m", "property": "Mössbauer parameters", "of": {"nucleus": "119Sn"}, "method": {"name": "r²SCAN", "program": "dft", "known_error": "In our tests its isomer shifts missed 27 measured ones by 0.12 mm/s on average, and its splittings were typically a quarter off, and too large for tin(II)."}, "notes": ["The parameters are for atoms at rest. Velocities are for the γ ray of 23.87 keV. The splitting has the sign of eQVzz, for the excited level's tabulated quadrupole moment Q of −132 mb (Stone, IAEA, INDC(NDS)-0833, 2021). A site's number counts its element's sites in the structure's order.", "The hyperfine field rests on the calculated magnetic order, leaves out its orbital and dipolar parts, and isn't given as a value. At Sb in Pd₂MnSb it was 15% too large (Phys. Rev. C 13, OSTI 7362589).", "The isomer shift is against CaSnO₃ or SnO₂, from the density at the nucleus by a straight line that is fitted to the measured shifts of 27 sites. How well it ranks similar crystals hasn't been tested.", "Spin–orbit coupling is left out, which can move the gradients at and beside Hf and Sn. In our tests it moved some heavy elements' by next to nothing, and Bi's in Bi₂Se₃ by over half.", "The gradients are those of the magnetic state, whose order, uneven filling of the orbitals or slight distortion can give a site a gradient or an asymmetry that the structure's symmetry forbids.", "The remaining notes are on the crystal's structure and ground state.", "r²SCAN puts the magnetic metals Cr, Fe and Co too low in energy beside many of their compounds, so one that has been made can seem unstable, most of all where that element is among its competing phases.", "r²SCAN can give a metal moments that are too large, or that the real one lacks, and can choose the wrong order."], "values": {"sites": {"Sn1": {"isomer_shift_mm_per_s": 1.6, "quadrupole_splitting_mm_per_s": -1.6, "Vzz_1e21_V_per_m2": 19.1, "asymmetry": 0.23, "Vzz_axis": "along a", "contact_hyperfine_field_T": null}, "Sn2": {"isomer_shift_mm_per_s": 1.67, "quadrupole_splitting_mm_per_s": -0.75, "Vzz_1e21_V_per_m2": 8.85, "asymmetry": 0.31, "Vzz_axis": "at 76° to its shortest bond (to Co)", "contact_hyperfine_field_T": null}}, "mean_isomer_shift_mm_per_s": 1.63}, "structure": {"cell": {"a": 10.303, "b": 4.032, "c": 10.542, "beta": 116.36}, "sites": [["Hf", "4i", 0.0207, 0, 0.1769], ["Hf", "4i", 0.1795, 0, 0.6349], ["Co", "4i", 0.2951, 0, 0.1892], ["Sn", "4i", 0.341, 0, 0.9544], ["Sn", "4i", 0.4462, 0, 0.6085]], "relaxed_in": "r²SCAN", "starting_structure": "a calculated one from the Alexandria database"}, "ground_state": {"method": "r²SCAN", "program": "dft", "energy_above_hull_meV_per_atom": 91, "magnetic_order": "antiferromagnetic"}, "notes_on_the_results": {"notes": ["At Sn1 the calculation gives a contact hyperfine field of size 0.5 T.", "At Sn2 the calculation gives a contact hyperfine field of size 1.7 T.", "By Löwdin's projections, Sn1's valence shell holds 1.32 s and 3.04 p electrons, of which the p orbital along the axis of Vzz holds 0.87 electrons, and the two across it 1.08 each on average; Sn2's valence shell holds 1.29 s and 3.12 p electrons, of which the p orbital along the axis of Vzz holds 0.95 electrons, and the two across it 1.08 each on average. These counts move charge from anions to cations, so they compare only between sites with like neighbours, and to about 0.03 electron. In our tests such counts followed large changes of a gradient, but not always those of about 10%. In a few test crystals an s electron was worth about +3.6 mm/s of shift, and a p electron −0.4."]}, "run_times": {"this_property": ["r²SCAN single point with electric field gradients, 2 runs (20 atoms, spin-polarised): 4.4 min (240 k-points) and 1.9 h (480 k-points) on 16 vCPUs (Intel Xeon).", "r²SCAN single point (20 atoms, 288 k-points, spin-polarised): 12 min on 16 vCPUs (Intel Xeon).", "Together these used 35 vCPU-hours."]}}